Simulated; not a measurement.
{"formula": "NaSr2BiS4", "space_group": "Imma", "property": "relaxed structure and formation energy", "method": {"name": "r²SCAN+rVV10", "program": "dft"}, "notes": ["A learned potential took the relaxation's first steps, and DFT finished it. No distortion of lower symmetry was looked for, except any that an order of spins or orbitals brings, so the crystal may be unstable against one.", "The values with spin–orbit coupling rest on a further run, with no atom moved. All the others leave it out. In our tests on four compounds of Pb, formation energies lay 0.12 eV per atom below measured enthalpies on average without the coupling, and 0.03 below with it.", "The hull is built from a list of measured and predicted phases of these elements, in the same method. Most of those were relaxed by a learned potential and then loosely by DFT, which in a few left the potential's cell as it was.", "Without spin–orbit coupling, which lowers free atoms of Tl, Pb, Bi and Po, the cohesive energy is too high.", "A label such as Sr1 counts that element's sites, in the structure's order.", "Our list of phases has no other structure of this formula, so none was compared.", "Without spin–orbit coupling, the gap in r²SCAN+rVV10 of a compound of Pb, Bi or Po can be far wider than the real one, as it is in PbTe and Bi₂Te₃.", "With spin–orbit coupling a gap in r²SCAN+rVV10 is usually too narrow, so it needn't be nearer the real one than the gap without."], "values": {"formation_energy_eV_per_atom": -1.645, "energy_above_hull_meV_per_atom": 46, "cohesive_energy_eV_per_atom": 4.13, "band_gap_eV": 2.16, "gap_is_direct": false, "least_direct_gap_eV": 2.31, "density_g_per_cm3": 4.42, "volume_Å3_per_atom": 25.13, "magnetic_order": "none", "formation_energy_with_spin_orbit_eV_per_atom": -1.6, "band_gap_with_spin_orbit_eV": 1.63, "least_direct_gap_with_spin_orbit_eV": 1.78, "dimensions_of_bonding": 3, "is_polar": false, "nearest_neighbours_Å": {"Bi–S": 2.83, "Na–S": 2.87, "Sr–S": 2.95}, "neighbours": {"Na": "6 S (2 at 2.87 and 4 at 2.93 Å) [NaS₆ octahedron]", "Sr1": "6 S at 2.95 Å [SrS₆ octahedron]", "Sr2": "6 S (2 at 2.98 and 4 at 3.01 Å) [SrS₆ octahedron, angles 87 to 93°]", "Bi": "6 S (2 at 2.83 and 4 at 2.88 Å) [BiS₆ octahedron]", "S1": "1 Na at 2.87 Å, 2 Bi at 2.88 Å and 3 Sr (1 at 2.95 and 2 at 3.01 Å)", "S2": "1 Bi at 2.83 Å, 2 Na at 2.93 Å and 3 Sr (2 at 2.95 and 1 at 2.98 Å)"}, "lowest_mixture_of_other_formulas": [{"formula": "SrS", "space_group": "Fm-3m", "share_of_atoms": 0.5, "formation_energy_eV_per_atom": -2.489, "structure_is_from": "the Materials Project"}, {"formula": "NaBiS2", "space_group": "R-3m", "share_of_atoms": 0.5, "formation_energy_eV_per_atom": -0.894, "structure_is_from": "the Materials Project"}], "energy_above_that_mixture_meV_per_atom": 46}, "structure": {"cell": {"a": 8.257, "b": 8.379, "c": 11.624}, "sites": [["Na", "4a", 0, 0, 0], ["Sr", "4b", 0, 0, 0.5], ["Sr", "4c", 0.25, 0.25, 0.25], ["Bi", "4d", 0.25, 0.25, 0.75], ["S", "8h", 0, 0.0108, 0.7534], ["S", "8i", 0.2514, 0.25, 0.5063]], "relaxed_in": "r²SCAN+rVV10", "before_relaxation": {"source": "a calculated one from the Alexandria database", "space_group": "Imma", "cell": {"a": 8.341, "b": 8.459, "c": 11.736}, "sites": [["Na", "4a", 0, 0, 0], ["Sr", "4b", 0, 0, 0.5], ["Sr", "4c", 0.25, 0.25, 0.25], ["Bi", "4d", 0.25, 0.25, 0.75], ["S", "8h", 0, 0.0112, 0.7528], ["S", "8i", 0.2498, 0.25, 0.5064]]}}, "notes_on_the_results": {"notes": ["Through its 6 S, Na shares edges with 2 Na, 6 Sr and 4 Bi, and corners with 6 Sr. Through its 6 S, Sr1 shares edges with 2 Na, 6 Sr and 4 Bi, and corners with 6 Na. Through its 6 S, Sr2 shares edges with 4 Na, 6 Sr and 2 Bi, and corners with 6 Bi. Through its 6 S, Bi shares edges with 4 Na, 6 Sr and 2 Bi, and corners with 6 Sr.", "The formation energy is relative to bcc Na, fcc Sr (ferromagnetic in r²SCAN+rVV10, unlike the real metal; the moments lower that metal by about 8 meV per Sr atom), rhombohedral Bi and orthorhombic S₈.", "No moments survive from a start with parallel spins.", "The band gap is indirect, from Γ to the zone-boundary point k = (0, 0.5, 0.5). The least direct gap lies at a point near k = (0, 0.4, 0.4). Here k is in the reciprocal axes of the conventional cell."], "on_the_method": {"known_error": "On compounds with a large volume per atom in our tests, it missed measured formation enthalpies by 0.06 eV per atom and volumes by 1.7% on average. Its competing phases and elements may have used any of our builds. Put on one zero, their energies agreed within 0.13 meV per atom in nine of ten, but about one magnetic run in fifty ended in another state."}}, "run_times": {"relaxation_and_ground_state": ["The learned potential PET-MAD, first guess at the structure, which DFT may not use (16 atoms): 18 s on 4 vCPUs (AMD EPYC).", "r²SCAN+rVV10 single point, 2 runs (16 atoms): 5 s (16 k-points) and 8 s (3×3×3 k-mesh, spin-polarised) on 4 vCPUs (AMD EPYC).", "r²SCAN+rVV10 single point (16 atoms, 5×5×5 k-mesh): 5 s on 16 vCPUs (AMD EPYC).", "r²SCAN+rVV10 relaxation (16 atoms, 3×3×3 k-mesh, 5 steps): 5 s on 16 vCPUs (AMD EPYC).", "r²SCAN+rVV10 single point with band energies, 2 runs (16 atoms, 3×3×3 k-mesh): 5 s (bands at 55 k-points) and 7 s (bands at 29 k-points) on 16 vCPUs (AMD EPYC).", "r²SCAN+rVV10+SOC single point with band energies, 2 runs (16 atoms, 16 k-points): 8 s (bands at 11 k-points) and 9 s (with a search for the band edges over many further k-points) on 16 vCPUs (AMD EPYC).", "Together these used 12 vCPU-minutes."]}}